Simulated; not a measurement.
{"formula": "Y4Pt3Cu", "space_group": "Pmm2", "property": "optical response and colour of a metal", "method": {"name": "r²SCAN", "program": "dft", "known_error": "In our tests on 21 metals, its reflectance near 633 nm missed the measured one by 4 percentage points in the median, but by 19 to 28 in copper, TiN and AuAl₂, and in an earlier test by 38 in VN."}, "notes": ["The spectrum is that of independent particles, without local fields or spin–orbit coupling. The free electrons' damping isn't calculated, but taken as 0.1 eV. The transitions between bands are smeared by 0.1 eV, and their lifetimes, which would smooth peaks and dips, are left out.", "A reflectance is a flat surface's at normal incidence, and the colour is that of its mirror reflection in daylight. They and ε are means over polarisations. The film is free-standing and has that mean ε, and the sunlight is AM1.5G. The sphere is far smaller than the wavelength, and a value for a range is a mean over photon energy. The dip is the lowest clear local minimum from 390 to 750 nm, and its place is only rough.", "The lowest plasmon is taken as the first energy at which ε₁ rises through zero with an ε₂ under 2, or under 5 if that zero is sharp. The strongest peak of energy loss can lie far higher. Over 8 eV ε₁ often grazes zero, so the plasmon can be many eV wide, and another zero could have counted. Its energy hasn't been tested against measurement.", "The remaining notes are on the crystal's structure and ground state.", "The crystal lies 9 meV per atom above another structure of this formula, one built by analogy with a form of Tb₄Pt₃Cu, in space group Pm."], "values": {"unscreened_plasma_energy_of_free_electrons_eV": 4.27, "least_unscreened_plasma_energy_over_polarisations_eV": 2.92, "polarisation_of_plasmon_and_onset": "along b", "lowest_plasmon_eV": 12.21, "interband_onset_eV": null, "reflectance_percent": {"450 nm": 46, "550 nm": 42, "633 nm": 47, "650 nm": 50}, "permittivity_at_633_nm": {"ε1": -2.0, "ε2": 9.8}, "dip_in_reflectance": {"wavelength_nm": 570, "reflectance_percent": 41}, "interband_ε2": {"0.5 eV": 49, "0.75 eV": 43, "1 eV": 33, "1.25 eV": 27, "1.5 eV": 18, "2 eV": 9.6, "3 eV": 11, "5 eV": 7.4}, "plasmonic_quality_−ε1/ε2_at_633_nm": 0.2, "colour_CIELAB": {"L*": 72, "a*": 2, "b*": -3, "C*": 3}, "sunlight_absorbed_by_an_opaque_piece_percent": 42, "daylight_through_a_10_nm_film_percent": 37, "width_of_hyperbolic_range_eV": 0.0, "absorption_of_a_small_sphere_in_water_um2_per_um3": {"400 to 700 nm": 21, "700 to 1350 nm": 6.6}, "mean_interband_ε2_from_800_to_2500_nm": 33}, "structure": {"cell": {"a": 3.804, "b": 4.423, "c": 10.486}, "sites": [["Y", "1a", 0, 0, 0], ["Y", "1b", 0, 0.5, 0.2787], ["Y", "1c", 0.5, 0, 0.4986], ["Y", "1d", 0.5, 0.5, 0.7736], ["Pt", "1a", 0, 0, 0.7277], ["Pt", "1b", 0, 0.5, 0.55], ["Pt", "1c", 0.5, 0, 0.2123], ["Cu", "1d", 0.5, 0.5, 0.0634]], "relaxed_in": "r²SCAN", "starting_structure": "a calculated one from the Alexandria database"}, "ground_state": {"method": "r²SCAN", "program": "dft", "energy_above_hull_meV_per_atom": 9, "magnetic_order": "none"}, "notes_on_the_results": {"notes": ["The free electrons' plasma energy is 4.27 eV (4.5 along a, 5.1 along b and 2.9 along c). The plasmon is given for light polarised along b, where the crystal conducts best. That polarisation's ε₁ first rises through zero at 1.87 eV, but with an ε₂ of 8.7 that is too damped to count as a plasmon. The lowest zero that is sharp, or has little loss, is the plasmon at 12.21 eV.", "Up to 8 eV, the mean ε₂ of the transitions between bands has a local peak of 13 at 2.5 eV. For light polarised along b, the ε₂ of the transitions between bands is already over 1 at 0.3 eV, the lowest energy that is looked at, so no onset is given. A clear window, in which it stays under 1 just above the plasmon, is looked for only where the plasmon lies under 5 eV.", "At 633 nm, by axis, ε is −3.8 + 8.7i along a, 1.4 + 9.4i along b and −3.5 + 11i along c. Depending on the polarisation, it reflects 51% along a, 38% along b and 52% along c, a contrast of 13 points by the unrounded values.", "Between 0.5 and 5 eV, a small sphere of it in water absorbs with its most prominent peak at 2.00 eV, where its cross-section for each volume is 20 μm² per μm³ and ε is −2.8 + 8.6i for the polarisation that absorbs most. By 5 eV that cross-section has risen further, to 67. The sphere's plasmon needs ε₁ near −3.5 and a small ε₂.", "From 6.12 eV to 7.16 eV, ε₁ is negative for one polarisation and positive for another, and that is the widest of several such stretches. But to count as hyperbolic it has to be larger in size than ε₂ in both, and no such range is 0.05 eV wide. Within that stretch it comes nearest at 6.68 eV, where ε is −1.1 + 5.3i along a, 0.88 + 4.7i along b and −1.8 + 4.7i along c."]}, "run_times": {"this_property": ["r²SCAN single point with independent-particle optics (8 atoms, 336 k-points, 168-point k-mesh for the optics, 148 bands, k·p interpolation between the k-points): 74 s on 4 vCPUs (AMD EPYC)."]}}